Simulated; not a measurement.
{"formula": "HgBeSe2", "space_group": "P-4m2", "property": "orbital make-up of the electronic states", "method": {"name": "r²SCAN, with Löwdin's projections of the states", "program": "our DFT code", "known_error": "In our tests on 61 crystals, our DFT code and VASP agreed within 0.05 eV on a centre and 1 point on a share nine times in ten, but another choice of orbitals often changes a share by 10 to 60% of itself, and typically moves a centre by 0.1 eV, or by 0.3 for an early metal's d and 0.7 for a metal's p."}, "notes": ["Our DFT code projects the states on free atoms' orbitals, made orthogonal by Löwdin's method, and our own script averages over energy, so counts and shares are approximate.", "A shell's centre is the mean energy of the middle 80% of its filled states, over all its element's atoms, and its marks are the means around their 10% and 90% points. Its count includes its share of the bonds, so a formally empty shell has one too.", "Energies are from the valence-band top, and states are counted down to −17 eV. A shell may have gaps between its marks, so its centre is a mean and needn't be a level. Weight in a distant band can pull a mark far out, and the centre too.", "The shares of the highest filled and the lowest empty state are means over any states that are degenerate with them. Those within 0.3 eV can differ, since a flatter band nearby can outweigh that state.", "These states are calculated without spin–orbit coupling, which would split Hg 5d and Se 4p."], "caution": "Some of these results are doubtful; see the notes after them.", "structure": {"cell": {"a": 3.915, "c": 5.918}, "sites": [["Hg", "1a", 0, 0, 0], ["Be", "1c", 0.5, 0.5, 0.5], ["Se", "2g", 0, 0.5, 0.3015]], "relaxed_in": "r²SCAN", "starting_structure": "a calculated one from the Open Quantum Materials Database"}, "values": {"filled_shells": {"Hg 5d": {"electrons_per_atom": 10.0, "centre_eV": -6.81, "lower_mark_eV": -7.1, "upper_mark_eV": -5.5}, "Se 4p": {"electrons_per_atom": 4.7, "centre_eV": -2.9, "lower_mark_eV": -5.9, "upper_mark_eV": -0.8}}, "shares_within_0.3_eV_of_the_valence_band_top_percent": {"Se 4p": 90, "Hg 5d": 7, "the rest": 3}, "shares_within_0.3_eV_of_the_conduction_band_bottom_percent": {"Se 4p": 22, "the rest": 78}, "shares_of_the_highest_filled_state_percent": {"Se 4p": 91, "Hg 5d": 7, "the rest": 1}, "shares_of_the_lowest_empty_state_percent": {"Se 4p": 15, "the rest": 85}}, "ground_state": {"method": "r²SCAN", "program": "our DFT code", "energy_above_hull_meV_per_atom": 78, "magnetic_order": "none"}, "notes_on_the_results": {"notes": ["At the conduction-band bottom the band is so light that few k-points lie near it, so the shares within 0.3 eV of it may be off by 10 points.", "The rest of the states lies in shells that aren't named, such as most elements' outer s, or in no orbital, as between the atoms. At the conduction-band bottom it is so large that the named shells are a poor description. Most metals' empty p shells aren't projected on, so their neighbours' counts and shares take in part of that weight.", "The remaining notes are on the crystal's structure and ground state.", "Without spin–orbit coupling, a narrow gap in r²SCAN of a compound of Sb, Te, Hg or Tl can be too wide as well as too narrow."]}, "run_times": {"this_property": ["Our DFT code, r²SCAN single point with density of states (4 atoms, 320 k-points, 1,960-point k-mesh for the density of states): 24 s on 4 vCPUs (AMD EPYC)."]}}